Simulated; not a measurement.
{"series": "on α-cristobalite SiO₂(101) with 4.9 single silanols per nm²: first M(NMe₂)₄ binds at O–H and loses NMe₂ as HNMe₂; and in this step the radical OH replaces the grafted group's NMe₂, which leaves as a radical", "what_changes": "the central atom M", "about": "These values are gathered from the members' own records, and the series may have further members that aren't given here. A pair of members is compared in the methods that have both. The methods disagree on it if two put it in opposite orders, each by more than any stated margin, and it's otherwise too close to tell if one is within that margin. Signs are counted likewise. A percentage is null where the mean size is within the margin. Agreement between methods doesn't show that they're right.", "quantities": [{"quantity": "the reaction energy, in eV", "methods_and_checks": [{"for": ["Sn"], "about": "Plane-wave PAW DFT on slabs in the DFT code, with no zero-point terms. A learned potential proposed the structures, r²SCAN+rVV10 converged them, and any other method is a single point on those. This sort of step hasn't been checked against measurements. Where 17 of our saddles' energies from the gas were set against experiments, mostly for small molecules on silicon and metals, r²SCAN+rVV10 was off by 0.38 eV on average (70% of their mean size), and too low in 16. On the same structures the error was 0.30 eV (55%) in rev-vdW-DF2, 0.28 eV (51%) in RPBE. RPBE has no dispersion term, so can put a state that dispersion binds, as it does a large adsorbed molecule, far too high. The methods' agreement is therefore also counted without it. A value “on a cluster” is a hybrid's on the slab, corrected to the named method on a cluster that is cut from it, and so isn't independent of that hybrid's."}, {"for": ["Zr"], "about": "Plane-wave PAW DFT on slabs in the DFT code, with no zero-point terms. A learned potential proposed the structures, r²SCAN+rVV10 converged them, and any other method is a single point on those. This sort of step hasn't been checked against measurements. Where 17 of our saddles' energies from the gas were set against experiments, mostly for small molecules on silicon and metals, r²SCAN+rVV10 was off by 0.38 eV on average (70% of their mean size), and too low in 16. On the same structures the error was 0.30 eV (55%) in rev-vdW-DF2, 0.28 eV (51%) in RPBE. RPBE has no dispersion term, so can put a state that dispersion binds, as it does a large adsorbed molecule, far too high. The methods' agreement is therefore also counted without it."}], "members": [{"member": "Sn", "note": "Its own record lists a doubt.", "r²SCAN+rVV10": -1.46, "HSE06-D3(BJ)": -1.3, "rev-vdW-DF2": -1.45, "RPBE": -1.75, "ωB97M-V": -1.32}, {"member": "Zr", "note": "Its own record lists a doubt. It counts from a metastable form of the surface, which other members may not.", "r²SCAN+rVV10": -1.77, "HSE06-D3(BJ)": -1.64, "rev-vdW-DF2": -1.77, "RPBE": -2.12, "ωB97M-V": -1.66}], "agreement": {"margin": 0.03, "all methods but RPBE": {"on_each_member's_sign": {"agree": 2, "disagree": 0}, "on_each_pair's_order": {"agree": 1, "disagree": 0}}, "all methods": {"on_each_member's_sign": {"agree": 2, "disagree": 0}, "on_each_pair's_order": {"agree": 1, "disagree": 0}}, "HSE06-D3(BJ) against r²SCAN+rVV10": {"on_each_member's_sign": {"agree": 2, "disagree": 0}, "on_each_pair's_order": {"agree": 1, "disagree": 0}, "mean_difference": 0.145, "mean_absolute_difference_as_percent_of_the_mean_size": 9.0, "mean_absolute_difference_in_changes_between_members_as_percent_of_their_mean_size": 9.7}, "rev-vdW-DF2 against r²SCAN+rVV10": {"on_each_member's_sign": {"agree": 2, "disagree": 0}, "on_each_pair's_order": {"agree": 1, "disagree": 0}, "mean_difference": 0.005, "mean_absolute_difference_as_percent_of_the_mean_size": 0.3, "mean_absolute_difference_in_changes_between_members_as_percent_of_their_mean_size": 3.2}, "ωB97M-V against r²SCAN+rVV10": {"on_each_member's_sign": {"agree": 2, "disagree": 0}, "on_each_pair's_order": {"agree": 1, "disagree": 0}, "mean_difference": 0.125, "mean_absolute_difference_as_percent_of_the_mean_size": 7.7, "mean_absolute_difference_in_changes_between_members_as_percent_of_their_mean_size": 9.7}, "RPBE against r²SCAN+rVV10": {"on_each_member's_sign": {"agree": 2, "disagree": 0}, "on_each_pair's_order": {"agree": 1, "disagree": 0}, "mean_difference": -0.32, "mean_absolute_difference_as_percent_of_the_mean_size": 19.8, "mean_absolute_difference_in_changes_between_members_as_percent_of_their_mean_size": 19.4}}}]}